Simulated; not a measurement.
{"formula": "AgI", "space_group": "P6_3mc", "property": "each d shell's own U and V, and the gap and moments with them", "method": {"name": "linear response for U and V in r²SCAN, starting from the crystal as relaxed in r²SCAN+rVV10", "program": "dft", "settings": {"element": "Ag"}, "run_in": "r²SCAN+U+V", "as_run": ["Linear response in the DFT code, in r²SCAN, gives this crystal no U. Ag has a full d shell, with every orbital at least 98% filled, and a full shell barely responds to a shift of its levels, so that a U from it would mean nothing."], "in_general": "U, the repulsion within a d shell, and V, that with the ligands' p shells, come from their occupations' response to shifted levels, self-consistently in r²SCAN, on the ground state's structure and magnetic order. A U belongs to its functional and orbitals, here the 2+ ions'. Gaps missed measured ones by 0.4 eV on average in chlorides, bromides and chalcogenides, and 1 in oxides. MnF₂'s is over 3 eV too narrow. The DFT code calculates the states, their responses and each U and V. Our own scripts take means, gaps and orbitals' shares from its outputs, and the middle of any V that it gives only as a range."}, "structure": {"cell": {"a": 4.605, "c": 7.538}, "sites": [["Ag", "2b", "1/3", "2/3", 0], ["I", "2b", "1/3", "2/3", 0.3742]], "relaxed_in": "r²SCAN+rVV10", "starting_structure": "a measured one from the Crystallography Open Database"}, "values": {"mean_U_by_linear_response_in_r²SCAN_in_eV": null, "mean_V_to_the_ligands_by_linear_response_in_r²SCAN_in_eV": null, "band_gap_by_r²SCAN+U+V_in_eV": null, "band_gap_by_r²SCAN+U_with_its_own_U_and_no_V_in_eV": null, "largest_moment_of_an_atom_by_r²SCAN+U+V_in_μB": null}, "notes_on_the_results": {"notes": ["Linear response in the DFT code, in r²SCAN, gives this crystal no U. Ag has a full d shell, with every orbital at least 98% filled, and a full shell barely responds to a shift of its levels, so that a U from it would mean nothing."]}, "run_times": {"this_calculation": ["r²SCAN+U+V ground state (4 atoms, 18 k-points): 2 s on 4 vCPUs (AMD EPYC)."]}}